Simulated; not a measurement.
{"formula": "Ca4P6O19", "space_group": "P-1", "property": "electric field gradients and quadrupole couplings", "method": {"name": "r²SCAN", "program": "dft", "known_error": "In our tests on 74 crystals, 83 quadrupole couplings of various elements lay typically 10% from the measured ones, and within 25% four times in five, though small ones can be far off."}, "notes": ["The gradients are for atoms at rest. Vzz is the tensor's principal value of largest size. A coupling is the size of eQVzz/h, for the isotope's tabulated quadrupole moment Q (Stone, IAEA, INDC(NDS)-0833, 2021). A site's number counts its element's sites in the structure's order.", "The remaining notes are on the crystal's structure and ground state.", "The gap in r²SCAN is typically 20 to 30% too narrow, by our tests."], "caution": "Some of these results are doubtful; see the notes after them.", "values": {"sites": {"Ca1": {"Vzz_1e21_V_per_m2": -2.24, "asymmetry": 0.65, "isotope": "43Ca", "quadrupole_coupling_size_MHz": 2.21, "highest_NQR_line_MHz": 0.453}, "Ca2": {"Vzz_1e21_V_per_m2": 2.73, "asymmetry": 1.0, "isotope": "43Ca", "quadrupole_coupling_size_MHz": 2.69, "highest_NQR_line_MHz": 0.515}, "Ca3": {"Vzz_1e21_V_per_m2": -1.98, "asymmetry": 0.89, "isotope": "43Ca", "quadrupole_coupling_size_MHz": 1.95, "highest_NQR_line_MHz": 0.383}, "Ca4": {"Vzz_1e21_V_per_m2": 3.08, "asymmetry": 0.45, "isotope": "43Ca", "quadrupole_coupling_size_MHz": 3.04, "highest_NQR_line_MHz": 0.637}, "P1": {"Vzz_1e21_V_per_m2": 6.4, "asymmetry": 0.15}, "P2": {"Vzz_1e21_V_per_m2": -7.51, "asymmetry": 0.66}, "P3": {"Vzz_1e21_V_per_m2": 6.64, "asymmetry": 0.18}, "P4": {"Vzz_1e21_V_per_m2": -7.88, "asymmetry": 0.59}, "P5": {"Vzz_1e21_V_per_m2": -7.6, "asymmetry": 0.52}, "P6": {"Vzz_1e21_V_per_m2": -6.19, "asymmetry": 0.63}, "O1": {"Vzz_1e21_V_per_m2": 8.43, "asymmetry": 0.22, "Vzz_axis": "towards a neighbouring P", "isotope": "17O", "quadrupole_coupling_size_MHz": 5.22, "highest_NQR_line_MHz": 1.55}, "O2": {"Vzz_1e21_V_per_m2": 8.32, "asymmetry": 0.11, "Vzz_axis": "towards a neighbouring P", "isotope": "17O", "quadrupole_coupling_size_MHz": 5.15, "highest_NQR_line_MHz": 1.54}, "O3": {"Vzz_1e21_V_per_m2": 7.77, "asymmetry": 0.28, "Vzz_axis": "towards a neighbouring P", "isotope": "17O", "quadrupole_coupling_size_MHz": 4.81, "highest_NQR_line_MHz": 1.42}, "O4": {"Vzz_1e21_V_per_m2": 8.62, "asymmetry": 0.25, "Vzz_axis": "towards a neighbouring P", "isotope": "17O", "quadrupole_coupling_size_MHz": 5.34, "highest_NQR_line_MHz": 1.58}, "O5": {"Vzz_1e21_V_per_m2": 7.97, "asymmetry": 0.22, "Vzz_axis": "towards a neighbouring P", "isotope": "17O", "quadrupole_coupling_size_MHz": 4.93, "highest_NQR_line_MHz": 1.47}, "O6": {"Vzz_1e21_V_per_m2": 8.43, "asymmetry": 0.36, "Vzz_axis": "towards a neighbouring P", "isotope": "17O", "quadrupole_coupling_size_MHz": 5.22, "highest_NQR_line_MHz": 1.53}, "O7": {"Vzz_1e21_V_per_m2": 8.42, "asymmetry": 0.07, "Vzz_axis": "towards a neighbouring P", "isotope": "17O", "quadrupole_coupling_size_MHz": 5.21, "highest_NQR_line_MHz": 1.56}, "O8": {"Vzz_1e21_V_per_m2": 8.29, "asymmetry": 0.3, "Vzz_axis": "towards a neighbouring P", "isotope": "17O", "quadrupole_coupling_size_MHz": 5.13, "highest_NQR_line_MHz": 1.51}, "O9": {"Vzz_1e21_V_per_m2": 14.1, "asymmetry": 0.2, "Vzz_axis": "at 18° to its shortest bond (to P)", "isotope": "17O", "quadrupole_coupling_size_MHz": 8.73, "highest_NQR_line_MHz": 2.6}, "O10": {"Vzz_1e21_V_per_m2": 8.3, "asymmetry": 0.21, "Vzz_axis": "towards a neighbouring P", "isotope": "17O", "quadrupole_coupling_size_MHz": 5.14, "highest_NQR_line_MHz": 1.53}, "O11": {"Vzz_1e21_V_per_m2": 13.4, "asymmetry": 0.45, "Vzz_axis": "at 23° to its shortest bond (to P)", "isotope": "17O", "quadrupole_coupling_size_MHz": 8.27, "highest_NQR_line_MHz": 2.39}, "O12": {"Vzz_1e21_V_per_m2": 8.29, "asymmetry": 0.43, "Vzz_axis": "towards a neighbouring P", "isotope": "17O", "quadrupole_coupling_size_MHz": 5.13, "highest_NQR_line_MHz": 1.49}, "O13": {"Vzz_1e21_V_per_m2": 8.42, "asymmetry": 0.09, "Vzz_axis": "towards a neighbouring P", "isotope": "17O", "quadrupole_coupling_size_MHz": 5.21, "highest_NQR_line_MHz": 1.56}, "O14": {"Vzz_1e21_V_per_m2": 8.26, "asymmetry": 0.26, "Vzz_axis": "towards a neighbouring P", "isotope": "17O", "quadrupole_coupling_size_MHz": 5.11, "highest_NQR_line_MHz": 1.51}, "O15": {"Vzz_1e21_V_per_m2": 13.5, "asymmetry": 0.3, "Vzz_axis": "at 22° to its shortest bond (to P)", "isotope": "17O", "quadrupole_coupling_size_MHz": 8.33, "highest_NQR_line_MHz": 2.46}, "O16": {"Vzz_1e21_V_per_m2": 13.7, "asymmetry": 0.19, "Vzz_axis": "at 19° to its shortest bond (to P)", "isotope": "17O", "quadrupole_coupling_size_MHz": 8.48, "highest_NQR_line_MHz": 2.53}, "O17": {"Vzz_1e21_V_per_m2": 8.14, "asymmetry": 0.1, "Vzz_axis": "towards a neighbouring P", "isotope": "17O", "quadrupole_coupling_size_MHz": 5.04, "highest_NQR_line_MHz": 1.51}, "O18": {"Vzz_1e21_V_per_m2": 8.51, "asymmetry": 0.2, "Vzz_axis": "towards a neighbouring P", "isotope": "17O", "quadrupole_coupling_size_MHz": 5.27, "highest_NQR_line_MHz": 1.57}, "O19": {"Vzz_1e21_V_per_m2": 13.4, "asymmetry": 0.51, "Vzz_axis": "at 25° to its shortest bond (to P)", "isotope": "17O", "quadrupole_coupling_size_MHz": 8.27, "highest_NQR_line_MHz": 2.37}}}, "structure": {"cell": {"a": 6.872, "b": 9.173, "c": 12.82, "alpha": 109.59, "beta": 99.91, "gamma": 91.63}, "sites": [["Ca", "2i", 0.0264, 0.1837, 0.1478], ["Ca", "2i", 0.0986, 0.6484, 0.3338], ["Ca", "2i", 0.1878, 0.0094, 0.6348], ["Ca", "2i", 0.3537, 0.8716, 0.1223], ["P", "2i", 0.125, 0.1875, 0.88], ["P", "2i", 0.2049, 0.6307, 0.6212], ["P", "2i", 0.2728, 0.0526, 0.3754], ["P", "2i", 0.2857, 0.4621, 0.0923], ["P", "2i", 0.3733, 0.3314, 0.5833], ["P", "2i", 0.465, 0.759, 0.8496], ["O", "2i", 0.0023, 0.1172, 0.9436], ["O", "2i", 0.0061, 0.7753, 0.2126], ["O", "2i", 0.0496, 0.5941, 0.6795], ["O", "2i", 0.1113, 0.0958, 0.2973], ["O", "2i", 0.1286, 0.4324, 0.1523], ["O", "2i", 0.1601, 0.7245, 0.5462], ["O", "2i", 0.1792, 0.9681, 0.4417], ["O", "2i", 0.2197, 0.2677, 0.6307], ["O", "2i", 0.2404, 0.35, 0.9652], ["O", "2i", 0.2891, 0.0892, 0.8369], ["O", "2i", 0.2887, 0.477, 0.5504], ["O", "2i", 0.3066, 0.8138, 0.9163], ["O", "2i", 0.3355, 0.6204, 0.0943], ["O", "2i", 0.3502, 0.1336, 0.1202], ["O", "2i", 0.3892, 0.2156, 0.4635], ["O", "2i", 0.3902, 0.7255, 0.7181], ["O", "2i", 0.4241, 0.6185, 0.3492], ["O", "2i", 0.4378, 0.9725, 0.3201], ["O", "2i", 0.4901, 0.4047, 0.1422]], "relaxed_in": "r²SCAN", "starting_structure": "a calculated one from the Materials Project"}, "ground_state": {"method": "r²SCAN", "program": "dft", "energy_above_hull_meV_per_atom": 1, "magnetic_order": "none"}, "notes_on_the_results": {"notes": ["By Löwdin's projections, O15's p orbital along the axis of Vzz holds 1.48 electrons, and the two across it 1.81 each on average; O16's p orbital along the axis of Vzz holds 1.48 electrons, and the two across it 1.81 each on average; O9's p orbital along the axis of Vzz holds 1.48 electrons, and the two across it 1.82 each on average. These counts move charge from anions to cations, so they compare only between sites with like neighbours, and to about 0.03 electron. In our tests such counts followed large changes of a gradient, but not always those of about 10%.", "Where the asymmetry is near 1, Vzz's sign and axis say little."]}, "run_times": {"this_property": ["r²SCAN single point with electric field gradients (58 atoms, 60 k-points): 30 s on 16 vCPUs (AMD EPYC).", "r²SCAN single point (58 atoms, 60 k-points): 89 s on 16 vCPUs (Intel Xeon).", "Together these used 32 vCPU-minutes."]}}